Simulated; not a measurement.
{"formula": "ZrFe4Ga", "space_group": "F-43m", "property": "relaxed structure and formation energy", "method": {"name": "r²SCAN", "program": "dft", "known_error": "On magnetic metals in our tests, it missed measured formation enthalpies by 0.08 eV per atom and volumes by 2% on average. Its competing phases and elements may have used any of our builds. Put on one zero, their energies agreed within 0.13 meV per atom in nine of ten, but about one magnetic run in fifty ended in another state."}, "notes": ["A learned potential took the relaxation's first steps, and DFT finished it. No distortion of lower symmetry was looked for, except any that an order of spins or orbitals brings, so the crystal may be unstable against one.", "The hull is built from a list of measured and predicted phases of these elements, in the same method. Most of those were relaxed by a learned potential and then loosely by DFT, which in a few left the potential's cell as it was.", "In our tests the cohesive energies of 22 transition metals missed by 0.4 eV per atom on average, and a compound carries its elements' errors in proportion.", "The states at the Fermi level are averaged over about 0.1 eV.", "The formation energy is relative to ω-Zr (lower in r²SCAN than its usual form), ferromagnetic bcc Fe and α-Ga.", "Our list of phases has no other structure of this formula, so none was compared.", "r²SCAN puts the magnetic metals Cr, Fe and Co too low in energy beside many of their compounds, so one that has been made can seem unstable, most of all where that element is among its competing phases. In our tests, the formation energies of CoSb, Co₂P, Zr₂Co, HfCo₂, FeGe, FeSi and Cr₃Si lay about 0.1 to 0.2 eV per atom above measured ones, but those of Pt's alloys with Cr or Fe (CrPt₃, FePt, FePt₃ and Fe₃Pt) lay about as far below.", "r²SCAN can give a metal moments that are too large, or that the real one lacks, and can choose the wrong order."], "structure": {"cell": {"a": 6.908}, "sites": [["Zr", "4a", 0, 0, 0], ["Fe", "16e", 0.6253, 0.6253, 0.6253], ["Ga", "4c", 0.25, 0.25, 0.25]], "relaxed_in": "r²SCAN", "before_relaxation": {"source": "a calculated one from the Alexandria database", "space_group": "F-43m", "cell": {"a": 6.855}, "sites": [["Zr", "4a", 0, 0, 0], ["Fe", "16e", 0.6241, 0.6241, 0.6241], ["Ga", "4c", 0.25, 0.25, 0.25]]}}, "values": {"formation_energy_eV_per_atom": -0.127, "energy_above_hull_meV_per_atom": 115, "cohesive_energy_eV_per_atom": 4.66, "band_gap_eV": 0.0, "states_at_fermi_level_per_eV_per_atom": 0.92, "unenhanced_sommerfeld_coefficient_mJ_per_K2_per_mol_of_atoms": 2.16, "density_g_per_cm3": 7.74, "volume_Å3_per_atom": 13.73, "magnetic_order": "ferrimagnetic", "kind_of_order_is_decided_in_this_method": true, "net_moment_μB_per_formula_unit": 7.97, "dimensions_of_bonding": 3, "is_polar": false, "nearest_neighbours_Å": {"Fe–Fe": 2.44, "Fe–Ga": 2.86, "Zr–Fe": 2.86}, "neighbours": {"Zr": "12 Fe at 2.86 Å and 4 Ga at 2.99 Å", "Fe": "6 Fe (3 at 2.44 and 3 at 2.45 Å), 3 Zr at 2.86 Å and 3 Ga at 2.86 Å [icosahedron]", "Ga": "12 Fe at 2.86 Å and 4 Zr at 2.99 Å"}, "lowest_mixture_of_other_formulas": [{"formula": "Fe", "share_of_atoms": 0.667}, {"formula": "ZrGa", "space_group": "I4_1/amd", "share_of_atoms": 0.333, "formation_energy_eV_per_atom": -0.724, "structure_is_from": "the Materials Project"}], "energy_above_that_mixture_meV_per_atom": 115}, "notes_on_the_results": {"notes": ["The relaxed crystal is itself among the listed phases, one built by analogy with a form of ZrFe₄Al."]}, "run_times": {"relaxation_and_ground_state": ["The learned potential PET-OMat, first guess at the structure, which DFT may not use (6 atoms): 10 s on 4 vCPUs (AMD EPYC).", "r²SCAN single point, 2 runs (6 atoms, spin-polarised): 11 s (5×5×5 k-mesh) and 17 s (8×8×8 k-mesh, light settings) on 4 vCPUs (AMD EPYC).", "r²SCAN relaxation (6 atoms, 8×8×8 k-mesh, spin-polarised, 8 steps): 22 s on 4 vCPUs (AMD EPYC).", "r²SCAN relaxation, 3 runs (spin-polarised): from 18 s (6 atoms, 8×8×8 k-mesh, 6 steps) to 23 s (12 atoms, 256 k-points, 6 steps) on 16 vCPUs (AMD EPYC), summing to 60 s.", "r²SCAN single point, 9 runs: from 5 s (6 atoms, 8×8×8 k-mesh, light settings) to 44 s (12 atoms, 256 k-points, spin-polarised, light settings) on 4 vCPUs (AMD EPYC), summing to 3.3 min.", "r²SCAN single point (12 atoms, 500 k-points, spin-polarised): 19 s on 16 vCPUs (AMD EPYC).", "r²SCAN single point with band energies (6 atoms, 10×10×10 k-mesh, bands at 108 k-points, spin-polarised): 23 s on 4 vCPUs (AMD EPYC).", "Together these used 40 vCPU-minutes."]}}